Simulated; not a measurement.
{"formula": "Mo0.75Cr2.25Ge", "space_group": "Pm-3n", "property": "random alloy", "of": {"alloy": "(Mo1-xCrx)3Ge", "x": 0.75}, "method": {"name": "r²SCAN on a special quasirandom cell of 64 atoms, at 0 K and without the entropy of mixing", "program": "The DFT code, and icet 4.0 for the arrangement", "known_error": "We have no test on such alloys, and in our tests on eight alloys of two metals, the mixing energy missed the measured or fitted one by 17 meV per atom on average, and by 48 in Cu–Au."}, "notes": ["In our tests on metals, r²SCAN made strong magnets' moments 14% too large on average, and gave moments to many that have no magnetic order, which can also shift a mixing energy.", "r²SCAN puts the magnetic metals Cr, Fe and Co too low in energy beside many of their compounds, so one that has been made can seem unstable, most of all where that element is among its competing phases. In our tests, the formation energies of CoSb, Co₂P, Zr₂Co, HfCo₂, FeGe, FeSi and Cr₃Si lay about 0.1 to 0.2 eV per atom above measured ones, but those of Pt's alloys with Cr or Fe (CrPt₃, FePt, FePt₃ and Fe₃Pt) lay about as far below."], "structure": {"cell": {"a": 4.749}, "sites": [[{"Mo": 0.25, "Cr": 0.75}, "6c", 0.25, 0, 0.5], ["Ge", "2a", 0, 0, 0]], "relaxed_in": "r²SCAN", "starting_structure": "one between the relaxed Mo3Ge and Cr3Ge, both begun in the structure of Mo3Ge, which is a calculated one from the Materials Project"}, "values": {"mixing_energy_meV_per_atom": 33.0, "interaction_parameter_eV_per_shared_site": 0.235, "formation_energy_eV_per_atom": 0.016, "net_spin_moment_μB_per_atom": 0.0, "mean_sizes_of_spin_moments_in_atomic_spheres_μB": {"Cr": 1.98, "Mo": 0.26}, "density_g_per_cm3": 8.11, "volume_Å3_per_atom": 13.39, "volume_above_vegards_law_percent": 0.5}, "ground_state": {"method": "r²SCAN", "program": "dft", "energy_above_hull_meV_per_atom": 81}, "notes_on_the_results": {"notes": ["Among measured and predicted phases the hull is of Cr, MoGe2 (Pnma) and Mo3Ge (Pm-3n), and lies 48 meV per atom below the end members in this structure, from which the mixing energy is taken.", "The mixing energy takes the end members on their usual meshes, and would be 33.5 meV per atom with them on the cell's own k-points. In our tests on small cells of metals, the k-points left errors of up to 4 meV per atom in the mixing energy.", "The cell's spins were started in the antiferromagnetic order that was found for Cr3Ge. No other start was tried, so a lower state may exist, and a real alloy's spins may be disordered. The mixing energy is taken from each end member's own lowest state, which for Mo3Ge has no moments.", "The structure is the supercell's average, in Mo3Ge's symmetry, and the atoms lie up to 0.08 Å from its sites. A learned potential took the relaxation's first steps, and DFT finished it.", "The formation energy is relative to antiferromagnetic bcc Cr, bcc Mo and diamond Ge."]}, "run_times": {"this_property": ["r²SCAN single point, 5 runs (8 atoms): from 4 s (5×5×5 k-mesh, spin-polarised) to 8 s (686 k-points) on 4 vCPUs, summing to 27 s.", "r²SCAN relaxation (8 atoms, 500 k-points, 5 steps): 11 s on 4 vCPUs (Intel Xeon 6975P-C).", "r²SCAN single point with band energies (8 atoms, 500 k-points, bands at 100 k-points): 13 s on 4 vCPUs (Intel Xeon Platinum 8259CL).", "The learned potential PET-OMat, first guess at the structure, which DFT may not use (8 atoms): 9 s on 4 vCPUs (Intel Xeon).", "r²SCAN single point, 25 runs: from 5 s (8 atoms, 500 k-points, light settings) to 42 s (8 atoms, 864 k-points, spin-polarised) on 4 vCPUs (AMD EPYC), summing to 7.3 min.", "r²SCAN single point, 10 runs (spin-polarised): from 6 s (16 atoms, 250 k-points, light settings) to 11 min (64 atoms, 150 k-points) on 16 vCPUs (AMD EPYC), summing to 14 min.", "r²SCAN relaxation, 2 runs (8 atoms, 500 k-points, 6 steps): 9 to 11 s each on 4 vCPUs (AMD EPYC).", "r²SCAN relaxation, 4 runs (spin-polarised): from 12 s (8 atoms, 500 k-points, 6 steps) to 14 min (64 atoms, 4×4×4 k-mesh, 5 steps) on 16 vCPUs (AMD EPYC), summing to 15 min.", "r²SCAN single point with band energies (8 atoms, 864 k-points, bands at 213 k-points, spin-polarised): 18 s on 16 vCPUs (AMD EPYC).", "The learned potential PET-OMat, relaxations of the shaken end members, with the choice of their supercell (64 atoms): 22 s on 4 vCPUs (AMD EPYC).", "icet and the learned potential PET-OMat, search for a special quasirandom structure, and its relaxation to start DFT from (64 atoms): 28 s on 4 vCPUs (AMD EPYC).", "Together these used 8.2 vCPU-hours.", "Its runs, timed or not, include those on its pure end members."]}}